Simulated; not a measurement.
{"formula": "Mg2InMoO6", "space_group": "P1", "property": "lattice thermal conductivity", "of": {"temperature_K": 300}, "method": {"name": "the phonons' Boltzmann equation with three-phonon, four-phonon and isotope scattering but none by spins, and wave-like tunnelling between branches, on forces from r²SCAN+U", "program": "The DFT code, phono3py 4.13 and FourPhonon 1.3, with our own scripts for the force constants", "known_error": "In our test of r²SCAN near 300 K on 44 crystals that are bonded in three dimensions, it lay typically 13% above single crystals' measured values and 50% above polycrystals', and one in ten was off by a factor of 2. None of those was a metal or a magnet, or held hydrogen."}, "notes": ["The crystal is taken as perfectly ordered, and any mixing of its elements on one kind of site, as in a solid solution, would usually lower the conductivity, and greatly if their masses differ widely.", "The conductivity is a mean over directions, for the perfect lattice as it is at 0 K, whether or not that survives to this temperature.", "The force constants were fitted to the forces in 296 randomly displaced supercells, with Born charges found by perturbation theory with PBEsol+U, on the crystal as relaxed in that, with a U of 4.38 eV on Mo.", "The forces are those of the ferromagnetic state that was calculated, at 0 K. Heat that the spins carry is left out, and so is their scattering of phonons. That scattering would lower the lattice's part, above all where the spins are disordered. In our test at 300 K, MnF₂, MnO and MnTe, and NiO and Fe₂O₃ with a U, came out at 0.7 to 1.4 times their measured conductivities, but Cr₂O₃ at 3.4 times.", "The strongest bonds set the cubic forces' share, which says little of a loosely held atom.", "The carriers' medians are weighted by the heat that each mode carries, and that of the free path needn't be the product of the other two. These medians follow whichever modes still carry the heat, so more scattering can raise them.", "Branches are counted from the lowest at each wavevector.", "The phonons' mesh has 891 wavevectors, and a listed mode's share of the heat is that of all its equivalent wavevectors together. The modes nearest Γ also stand for the longer waves that the mesh misses, so their shares, and those of the lowest frequencies, depend on the mesh.", "Tunnelling between branches is in the conductivity, and is left out of the shares of the heat and of the medians.", "The heat capacity and the diffusivity too are the vibrations' alone.", "Wavevectors q are in the reciprocal axes of the conventional cell.", "The remaining notes are on the crystal's structure and ground state.", "The gap in r²SCAN+U may be too narrow, but a U on Mo or W can also open a gap in a crystal that is really a metal.", "r²SCAN+U can choose the wrong magnetic order, or give one to a crystal that really has none.", "A U can give moments to a compound with one d electron that really has none, as it does the metal SrVO₃, and VO₂, whose ions really pair."], "structure": {"cell": {"a": 5.193, "b": 5.217, "c": 5.573, "alpha": 62.16, "beta": 62.44, "gamma": 61.05}, "sites": [["Mg", "1a", 0, 0, 0], ["Mg", "1a", 0.4959, 0.5137, 0.4991], ["In", "1a", 0.7908, 0.7902, 0.6421], ["Mo", "1a", 0.2921, 0.3075, 0.1163], ["O", "1a", 0.1065, 0.3854, 0.8291], ["O", "1a", 0.1885, 0.9239, 0.3112], ["O", "1a", 0.3777, 0.7005, 0.8191], ["O", "1a", 0.5509, 0.2212, 0.3038], ["O", "1a", 0.6816, 0.1151, 0.8225], ["O", "1a", 0.905, 0.5872, 0.3026]], "relaxed_in": "r²SCAN+U (U = 2.7 eV on Mo)", "starting_structure": "a calculated one from the Alexandria database"}, "values": {"conductivity_W_per_m_K": 6.6, "conductivity_by_axis_W_per_m_K": {"a": 6.4, "b": 6.5, "c": 6.5}, "principal_conductivities_W_per_m_K": [6.2, 6.5, 7.0], "isotopically_pure_conductivity_W_per_m_K": 6.6, "conductivity_in_100_nm_grains_W_per_m_K": 4.1, "conductivity_by_axis_within_one_100_nm_grain_W_per_m_K": {"a": 4.0, "b": 4.1, "c": 4.1}, "frequency_below_which_heat_is_carried_in_100_nm_grains_cm-1": {"50%": 85, "90%": 234}, "percent_of_heat_by_the_lowest_three_branches_in_100_nm_grains": 82, "lattice_thermal_diffusivity_mm2_per_s": 2.3, "isochoric_heat_capacity_MJ_per_m3_K": 2.83, "heat_carriers": {"median_free_path_nm": 51, "median_speed_km_per_s": 3.6, "median_lifetime_ps": 12, "percent_of_heat_capacity_that_carries_half_the_heat": 0.47}, "frequency_below_which_heat_is_carried_cm-1": {"50%": 63, "90%": 151}, "percent_of_heat_by_frequency_cm-1": {"0 to 50": 23, "50 to 100": 55, "100 to 150": 11, "150 to 200": 4, "200 to 250": 1, "250 to 300": 1, "over 300": 4}, "percent_of_heat_by_branch": {"1": 27, "2": 33, "3": 30, "4": 2, "5": 2, "6": 1, "7 to 30": 6}, "modes_that_carry_the_most_heat": [{"branch": 3, "at": "q = (1/11, 0, 0)", "equivalent_wavevectors": 2, "frequency_cm-1": 52, "speed_km_per_s": 7.1, "lifetime_ps": 36, "percent_of_heat": 4.0}, {"branch": 3, "at": "q = (0, 0, 1/9)", "equivalent_wavevectors": 2, "frequency_cm-1": 54, "speed_km_per_s": 6.6, "lifetime_ps": 37, "percent_of_heat": 3.9}, {"branch": 3, "at": "q = (1/11, 1/9, 1/9)", "equivalent_wavevectors": 2, "frequency_cm-1": 60, "speed_km_per_s": 7.0, "lifetime_ps": 21, "percent_of_heat": 2.7}, {"branch": 3, "at": "q = (0, 1/9, 0)", "equivalent_wavevectors": 2, "frequency_cm-1": 61, "speed_km_per_s": 6.8, "lifetime_ps": 17, "percent_of_heat": 2.0}, {"branch": 2, "at": "q = (1/11, 0, 1/9)", "equivalent_wavevectors": 2, "frequency_cm-1": 36, "speed_km_per_s": 4.0, "lifetime_ps": 55, "percent_of_heat": 2.0}, {"branch": 3, "at": "q = (1/11, 1/9, 0)", "equivalent_wavevectors": 2, "frequency_cm-1": 63, "speed_km_per_s": 6.7, "lifetime_ps": 18, "percent_of_heat": 1.9}, {"branch": 1, "at": "q = (0, 1/9, 1/9)", "equivalent_wavevectors": 2, "frequency_cm-1": 38, "speed_km_per_s": 3.8, "lifetime_ps": 58, "percent_of_heat": 1.8}, {"branch": 1, "at": "q = (1/11, 1/9, 0)", "equivalent_wavevectors": 2, "frequency_cm-1": 31, "speed_km_per_s": 4.1, "lifetime_ps": 44, "percent_of_heat": 1.8}], "heat_capacity_weighted_anharmonic_linewidth_percent_of_frequency": 2.0, "cubic_forces_at_classical_thermal_displacements_percent_of_harmonic": 16, "four_phonon_percent_of_heat_carrying_phonons_scattering": 4, "tunnelling_percent_of_conductivity": 5}, "ground_state": {"method": "r²SCAN+U", "program": "dft", "energy_above_hull_meV_per_atom": 52, "magnetic_order": "ferromagnetic"}, "notes_on_the_results": {"notes": ["The direction of the lowest principal value lies 32° from a.", "The conductivity would be 4% higher without four-phonon scattering, and 1% lower in the relaxation-time approximation.", "Our own correction for the longest sound waves, which phono3py's mesh samples poorly, gives 17% of the conductivity.", "The grains' walls are taken to scatter every phonon. The conductivity in grains includes 0.35 W/(m K) of tunnelling, which was calculated again with the walls' scattering added to the modes' widths. The values by axis within one grain include tunnelling.", "Tunnelling isn't calculated again for the mean values without four-phonon scattering and with one isotope of each element, but is held at 0.34 W/(m K).", "By the fitted force constants, the lowest optical mode at Γ is 160 cm⁻¹, with 57% of its kinetic energy on In, 25% on O and 11% on Mo; and the lowest mode of the waves that double the cell, at q = (1/2, 0, 1/2), is 102 cm⁻¹, with 66% of its kinetic energy on In, 18% on Mo and 11% on O. A mode can be low because its atoms are heavy, so these shares needn't show which atom is held most loosely.", "A separate calculation of its harmonic spectrum, by frozen waves, found no imaginary mode at its own wavevectors."]}, "run_times": {"this_property": ["Drawing of randomly displaced supercells: 3 s on 4 vCPUs (AMD EPYC).", "r²SCAN+U single point, 300 runs (spin-polarised): from 9 s (30 atoms, 18 k-points) to 56 s (50 atoms, 18 k-points) on 16 vCPUs, summing to 1.9 h.", "PBEsol+U single point, 4 runs (10 atoms, spin-polarised): from 8 s (48 k-points, light settings) to 25 s (100 k-points) on 4 vCPUs (Intel Xeon), summing to 72 s.", "PBEsol+U search for the lowest filling of the orbitals, 2 runs (10 atoms, 3×3×3 k-mesh, spin-polarised, light settings): 9 to 30 s each on 4 vCPUs (Intel Xeon).", "PBEsol+U relaxation, 2 runs (10 atoms, spin-polarised): 16 s (7×7×7 k-mesh, 2 steps) and 21 s (100 k-points, 8 steps) on 16 vCPUs (AMD EPYC).", "PBEsol+U single point with band energies, 3 runs (10 atoms, 7×7×7 k-mesh, spin-polarised): from 15 s (bands at 15 k-points) to 25 s (bands at 263 k-points) on 16 vCPUs (AMD EPYC), summing to 56 s.", "PBEsol+U DFPT permittivity and Born charges with their ground state (10 atoms, 6×6×6 k-mesh, further k-points of its own for the field's response, spin-polarised): 57 s on 16 vCPUs (AMD EPYC).", "phono3py and FourPhonon, phonon Boltzmann transport with three-phonon scattering and randomly sampled four-phonon processes, after a fit of force constants to given forces (10 atoms, 891 three-phonon q-points): 18 min on 16 vCPUs (AMD EPYC).", "Together these used 35 vCPU-hours."]}}